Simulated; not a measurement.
{"formula": "Gd3SbO7", "space_group": "Cmcm", "property": "refractive index and optical absorption", "method": {"name": "r²SCAN by independent particles, moved to HSE06's gap, without excitons, local fields, phonons or spin–orbit coupling", "program": "dft", "known_error": "We have no test on magnets, and in our tests on 54 other crystals with direct gaps over 1.2 eV, it missed the refractive index measured below the gap by 3% on average."}, "notes": ["In a magnet one shift for all transitions is crude, and those within an ion's own shell, which colour many such crystals, are missing. If p, d or f levels of Sb form a band edge, spin–orbit coupling mixes them, which can brighten a weak or forbidden transition, though not one that parity forbids, and can shrink the spread between polarisations. r²SCAN misplaces the f levels of Gd, so the transitions from or to them are unreliable.", "The remaining notes are on the crystal's structure and ground state.", "The gap in r²SCAN is typically 20 to 30% too narrow, by our tests.", "r²SCAN can choose the wrong magnetic order, or give one to a crystal that really has none."], "caution": "The crystal's structure or ground state is in some doubt; see the notes after the results.", "values": {"refractive_index_at_long_wavelengths": 1.98, "electronic_permittivity": 3.9, "refractive_index_at_589_nm": 2.01, "birefringence_at_long_wavelengths": 0.008, "birefringence_at_589_nm": 0.008, "abbe_number": 42, "onset_of_direct_absorption_at_1_per_μm_eV": 5.14, "onset_above_band_gap_eV": 0.51, "onset_of_direct_absorption_at_10_per_μm_eV": 5.68, "direct_absorption_at_589_nm_per_μm": 0, "efficiency_of_an_ideal_solar_cell_0.5_μm_thick_by_direct_absorption_percent": 0.0}, "structure": {"cell": {"a": 7.505, "b": 10.64, "c": 7.556}, "sites": [["Gd", "4a", 0, 0, 0], ["Gd", "8g", 0.2343, 0.2659, 0.25], ["Sb", "4b", 0, 0.5, 0], ["O", "4c", 0, 0.1364, 0.25], ["O", "4c", 0, 0.4351, 0.25], ["O", "4c", 0, 0.8706, 0.25], ["O", "16h", 0.1939, 0.3765, 0.5296]], "relaxed_in": "r²SCAN", "starting_structure": "a calculated one from the Materials Project"}, "ground_state": {"method": "r²SCAN", "program": "dft", "energy_above_hull_meV_per_atom": 0, "magnetic_order": "antiferromagnetic", "kind_of_order_is_decided_in_this_method": false}, "notes_on_the_results": {"notes": ["Every transition is moved up by 1.09 eV, which makes the least direct gap 4.94 eV, as in HSE06. The band gap in HSE06 is 4.63 eV, and without phonons nothing is absorbed between the two.", "The transition across r²SCAN's least direct gap, at Γ, is weak: its Kane energy 2|p|²/m is 0.58 eV, as a mean over polarisations (1.7 along a, 0.04 along b and 0.00 along c). That is summed over the 2 transitions within about 0.03 eV of the lowest. The first transition at that point whose mean Kane energy is 1 eV or more lies 0.22 eV higher.", "Some polarisation reaches 1 per μm at 4.97 eV, and at 5.37 eV all of them do, a spread of 0.40 eV. By axis, it is first reached at 4.97 eV along a, 5.37 eV along b and 5.16 eV along c.", "Up to 12 eV, the mean ε₂, smoothed, has a peak of 5.6 at 10.4 eV.", "The onsets share the error of HSE06's gap. In our tests on crystals other than halides to which it gave 4 to 6 eV, HSE06 missed 14 measured band gaps by 0.4 eV on average, nearly always too narrow, and 28 edges of absorption by as much, either way.", "The remaining notes are on the crystal's structure and ground state.", "The magnetic order is undecided, since the lowest states are too close to rank with confidence."]}, "run_times": {"this_property": ["HSE06 single point with band energies (22 atoms, 3×3×3 k-mesh, bands at 6 k-points, spin-polarised): 3.8 min on 16 vCPUs (Intel Xeon).", "r²SCAN single point with independent-particle optics, 2 runs (22 atoms, 128 k-points, spin-polarised): 2.3 min (1 k-point for the optics, 110 empty bands) and 26 min (138 empty bands) on 16 vCPUs (AMD EPYC).", "Together these used 8.5 vCPU-hours."]}}